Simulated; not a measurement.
{"material": "amorphous Ti₀.₉P₀.₁O₂.₀₅ on InP", "family": "amorphous insulators on silicon, germanium and other cubic channels", "design": {"channel": "InP", "host": "Ti", "guest": "P", "share": 0.1, "nitrogen": 0}, "what": "one cell of amorphous Ti₀.₉P₀.₁O₂.₀₅", "formula": "Ti31O72P4", "method": "Quenched from the melt with the learned potential PET-MAD, which also gave the vibrations, and relaxed with its cell in r²SCAN (our DFT code). The gap with vibrations is from one snapshot, so its difference from the gap at rest is noisy. A gap is at Γ. It passes over one filled level for every 20 anions, and up to as many empty ones that are spread over fewer than ten atoms. The number of empty levels that are passed over is 0 in r²SCAN, 0 in HSE06, and in dielectric-dependent PBE0 0 at rest and 2 in the snapshot. So those four gaps may not all end on the same level. With no empty level passed over in each, and the same filled ones, the gaps would be 3.50, 4.72, 5.46 and 4.94 eV. Our DFT code is version 0.2.0, and VASP is version 6.6.1, in our patched build r10. PET-MAD gives forces in two ways, as the gradient of its energy and by a quicker direct prediction, which needn't agree with it. This cell was quenched with the gradient, and the glasses in the method's own check against measurements with the direct forces. The optical permittivity is from r²SCAN in VASP.", "check_against_measurements": {"summary": "This method failed its check, against internal photoemission from one group on 12 channels and photoemission from seven groups on silicon. Between channels, a change in the insulator's conduction edge over the channel's valence edge was 0.68 eV off (root mean square), where 0.5 was allowed and predicting no change gives 0.70. A change of insulator was 0.69 eV off for electrons, against 0.64, and 0.87 for holes, against 0.92. Without silica, both were about twice as far off as predicting no change. Against internal photoemission, the conduction edges of insulators other than silica lay 0.5 eV too low on silicon, on average, and 0.5 eV too high on germanium. Barriers for holes were 0.7 eV too high on average, and Al₂O₃'s and HfO₂'s on silicon 0.9 to 2.3 eV too high. Nine of the alloy channels weren't compared, SiGe among them. The channel's gap, which the barrier for electrons subtracts, is unchecked, as are the density, the permittivity and the bonds.", "properties": {}}, "caveats": ["By our own rule, a cell is partly crystallised if its cations' strongest Bragg peak is over half a perfect crystal's. Glassy ones have 0.15 to 0.4 of it, and some lie between.", "The hybrid's gaps of these glasses can miss those of real films by about 2 eV either way. Silica's is 9.9 eV against a measured 8.9 (Afanas'ev and Stesmans, 2000)."], "quench_ps": 14.4, "partly_crystallised": false, "density_g_cm3": 3.03, "optical_permittivity_zz": 4.043, "gap_ev": {"r2scan": 3.496, "hse06": 4.721, "dielectric_dependent_pbe0": 5.463, "dielectric_dependent_pbe0_with_vibrations": 5.03}, "cations": {"P": {"anions_around": 4.0, "median_bond_angstrom": 1.535}, "Ti": {"anions_around": 5.129, "median_bond_angstrom": 1.885}}, "largest_force_left_ev_angstrom": 0.043, "structure_from_learned_potential": {"lattice_angstrom": [[11.59, 0.0, 0.0], [0.0, 11.59, 0.0], [0.0, 0.0, 11.59]], "sites_fractional": [["O", 0.1433, 0.2736, 0.0412], ["Ti", 0.7845, 0.3048, 0.3811], ["O", 0.3231, 0.5452, 0.2862], ["O", 0.9368, 0.3337, 0.4234], ["Ti", 0.1732, 0.8776, 0.7354], ["Ti", 0.6557, 0.4789, 0.796], ["Ti", 0.2774, 0.8507, 0.4704], ["Ti", 0.523, 0.1998, 0.4274], ["Ti", 0.3423, 0.1002, 0.6351], ["Ti", 0.7481, 0.1841, 0.8576], ["O", 0.7807, 0.599, 0.3479], ["O", 0.6446, 0.1692, 0.1232], ["O", 0.0448, 0.1105, 0.9297], ["O", 0.1775, 0.7152, 0.7477], ["O", 0.2854, 0.7034, 0.4269], ["O", 0.4279, 0.6811, 0.7227], ["O", 0.6296, 0.6386, 0.1287], ["Ti", 0.9929, 0.2596, 0.9744], ["O", 0.9825, 0.9878, 0.6625], ["O", 0.7478, 0.7605, 0.5388], ["O", 0.9803, 0.8228, 0.2326], ["O", 0.6115, 0.8502, 0.7163], ["O", 0.3034, 0.3101, 0.1832], ["Ti", 0.7637, 0.6023, 0.5267], ["O", 0.8032, 0.5372, 0.9014], ["O", 0.072, 0.137, 0.4782], ["O", 0.8217, 0.9274, 0.7898], ["O", 0.9986, 0.5903, 0.2684], ["O", 0.3638, 0.8898, 0.3362], ["O", 0.739, 0.3659, 0.242], ["O", 0.7246, 0.7913, 0.9527], ["O", 0.1111, 0.2346, 0.2498], ["Ti", 0.5566, 0.4541, 0.4487], ["Ti", 0.2996, 0.6134, 0.7835], ["Ti", 0.6698, 0.9011, 0.8515], ["O", 0.5167, 0.3146, 0.5447], ["O", 0.5014, 0.8857, 0.8957], ["O", 0.8562, 0.63, 0.1132], ["O", 0.1938, 0.3783, 0.4273], ["Ti", 0.3982, 0.3861, 0.6518], ["O", 0.7114, 0.4205, 0.4717], ["Ti", 0.2579, 0.5214, 0.4421], ["O", 0.3159, 0.2504, 0.6581], ["O", 0.1323, 0.4386, 0.1785], ["O", 0.9237, 0.6312, 0.5302], ["O", 0.2529, 0.049, 0.9497], ["O", 0.6545, 0.0628, 0.8763], ["Ti", 0.1147, 0.8875, 0.2272], ["P", 0.1737, 0.3142, 0.1628], ["O", 0.4655, 0.4509, 0.0843], ["O", 0.8397, 0.1952, 0.9891], ["Ti", 0.5229, 0.9204, 0.3111], ["Ti", 0.0512, 0.6625, 0.6116], ["O", 0.5897, 0.9542, 0.1611], ["O", 0.8422, 0.1364, 0.7374], ["Ti", 0.3504, 0.7203, 0.262], ["Ti", 0.9546, 0.51, 0.8646], ["O", 0.1176, 0.8215, 0.5735], ["Ti", 0.0762, 0.2723, 0.405], ["O", 0.5995, 0.6069, 0.4697], ["O", 0.2104, 0.0073, 0.6283], ["Ti", 0.0504, 0.9807, 0.507], ["Ti", 0.7288, 0.6476, 0.005], ["O", 0.7251, 0.5424, 0.6726], ["O", 0.9243, 0.9324, 0.4406], ["O", 0.7595, 0.8031, 0.3102], ["Ti", 0.7648, 0.8852, 0.4524], ["Ti", 0.9906, 0.509, 0.1334], ["O", 0.4788, 0.3256, 0.3369], ["O", 0.6971, 0.3278, 0.8318], ["P", 0.1264, 0.0123, 0.9624], ["O", 0.4628, 0.0851, 0.0441], ["O", 0.5131, 0.434, 0.7459], ["O", 0.4089, 0.6966, 0.1222], ["Ti", 0.4724, 0.5929, 0.0216], ["Ti", 0.6343, 0.6448, 0.298], ["O", 0.8503, 0.1846, 0.2641], ["P", 0.8543, 0.0096, 0.6909], ["Ti", 0.7912, 0.2523, 0.1488], ["Ti", 0.4559, 0.8313, 0.7221], ["O", 0.5467, 0.5115, 0.2921], ["O", 0.3881, 0.8709, 0.5813], ["O", 0.4225, 0.1009, 0.5023], ["O", 0.1076, 0.9761, 0.0886], ["Ti", 0.4066, 0.0108, 0.9049], ["O", 0.3934, 0.4881, 0.5159], ["O", 0.3142, 0.8889, 0.8005], ["Ti", 0.4151, 0.4236, 0.2275], ["O", 0.9936, 0.5898, 0.7428], ["O", 0.1512, 0.571, 0.5446], ["O", 0.6158, 0.9497, 0.4244], ["O", 0.0994, 0.9139, 0.8762], ["P", 0.5494, 0.0813, 0.1451], ["O", 0.3458, 0.5948, 0.9296], ["O", 0.5191, 0.7578, 0.3051], ["O", 0.4309, 0.0768, 0.7677], ["O", 0.9268, 0.3602, 0.0965], ["O", 0.1527, 0.9332, 0.3806], ["O", 0.2833, 0.4744, 0.7222], ["O", 0.5967, 0.5861, 0.9139], ["Ti", 0.8825, 0.6969, 0.256], ["O", 0.6766, 0.1938, 0.4235], ["O", 0.2127, 0.773, 0.2037], ["O", 0.7759, 0.9976, 0.5876], ["O", 0.4925, 0.0986, 0.2675], ["O", 0.0367, 0.5551, 0.9902], ["O", 0.9824, 0.3507, 0.8543]]}, "structure_after_r2scan": {"lattice_angstrom": [[11.724, -0.331, -0.177], [-0.331, 11.319, 0.164], [-0.177, 0.164, 11.409]], "sites_fractional": [["O", 0.1422, 0.2636, 0.0435], ["Ti", 0.7872, 0.3055, 0.3853], ["O", 0.3245, 0.5527, 0.2858], ["O", 0.9351, 0.3244, 0.4463], ["Ti", 0.1653, 0.8573, 0.7479], ["Ti", 0.652, 0.4779, 0.8075], ["Ti", 0.311, 0.8806, 0.4384], ["Ti", 0.5187, 0.1862, 0.4195], ["Ti", 0.3389, 0.08, 0.6314], ["Ti", 0.7413, 0.1825, 0.8745], ["O", 0.7696, 0.6127, 0.3462], ["O", 0.6471, 0.1897, 0.0984], ["O", 0.0525, 0.0999, 0.9163], ["O", 0.1665, 0.6918, 0.7451], ["O", 0.2987, 0.7235, 0.4217], ["O", 0.4177, 0.6804, 0.6991], ["O", 0.6319, 0.6537, 0.1264], ["Ti", 0.998, 0.2455, 0.9653], ["O", 0.9705, 0.0349, 0.6581], ["O", 0.7661, 0.7682, 0.547], ["O", 0.98, 0.7967, 0.2655], ["O", 0.6104, 0.8476, 0.7171], ["O", 0.2951, 0.3145, 0.1953], ["Ti", 0.7546, 0.6026, 0.5318], ["O", 0.8028, 0.5321, 0.9088], ["O", 0.0948, 0.1374, 0.4738], ["O", 0.8204, 0.9416, 0.7903], ["O", 0.0135, 0.54, 0.279], ["O", 0.3833, 0.9038, 0.3015], ["O", 0.7558, 0.3759, 0.2398], ["O", 0.7483, 0.789, 0.956], ["O", 0.0926, 0.2663, 0.2511], ["Ti", 0.5605, 0.447, 0.4521], ["Ti", 0.2966, 0.6028, 0.7686], ["Ti", 0.6724, 0.8937, 0.8559], ["O", 0.5145, 0.3044, 0.544], ["O", 0.5047, 0.8658, 0.901], ["O", 0.8681, 0.6161, 0.1288], ["O", 0.195, 0.39, 0.436], ["Ti", 0.3994, 0.3751, 0.6493], ["O", 0.717, 0.4264, 0.4718], ["Ti", 0.2682, 0.5359, 0.446], ["O", 0.3225, 0.2308, 0.6655], ["O", 0.1482, 0.458, 0.1378], ["O", 0.9329, 0.6367, 0.4826], ["O", 0.2526, 0.0273, 0.9546], ["O", 0.65, 0.0522, 0.8831], ["Ti", 0.1085, 0.8794, 0.2378], ["P", 0.1707, 0.328, 0.1581], ["O", 0.463, 0.4606, 0.086], ["O", 0.8503, 0.179, 0.9969], ["Ti", 0.5594, 0.9127, 0.3026], ["Ti", 0.045, 0.6605, 0.6007], ["O", 0.6137, 0.9671, 0.1474], ["O", 0.8266, 0.1589, 0.7439], ["Ti", 0.3501, 0.7245, 0.2484], ["Ti", 0.9444, 0.5059, 0.8523], ["O", 0.0645, 0.826, 0.6063], ["Ti", 0.0754, 0.2816, 0.4122], ["O", 0.6048, 0.6064, 0.4888], ["O", 0.1994, 0.9969, 0.6473], ["Ti", 0.0452, 0.9854, 0.522], ["Ti", 0.7467, 0.6442, 0.0161], ["O", 0.7257, 0.5381, 0.681], ["O", 0.9157, 0.9481, 0.4437], ["O", 0.7026, 0.8311, 0.319], ["Ti", 0.7575, 0.9019, 0.4654], ["Ti", 0.9926, 0.511, 0.1167], ["O", 0.4828, 0.3208, 0.3331], ["O", 0.6885, 0.3265, 0.8575], ["P", 0.1239, 0.9989, 0.9642], ["O", 0.4655, 0.0792, 0.0367], ["O", 0.5106, 0.4276, 0.7501], ["O", 0.4093, 0.711, 0.1076], ["Ti", 0.4749, 0.6044, 0.0136], ["Ti", 0.6336, 0.6651, 0.2867], ["O", 0.8415, 0.1821, 0.271], ["P", 0.8458, 0.035, 0.6934], ["Ti", 0.7988, 0.259, 0.1489], ["Ti", 0.4542, 0.8332, 0.7217], ["O", 0.5469, 0.5187, 0.2983], ["O", 0.3854, 0.8944, 0.5857], ["O", 0.3931, 0.0959, 0.4813], ["O", 0.0944, 0.9702, 0.0931], ["Ti", 0.4046, 0.9868, 0.9072], ["O", 0.4025, 0.4867, 0.5128], ["O", 0.3119, 0.8604, 0.8114], ["Ti", 0.4156, 0.4305, 0.2306], ["O", 0.9638, 0.578, 0.7132], ["O", 0.159, 0.5901, 0.538], ["O", 0.6028, 0.969, 0.4387], ["O", 0.091, 0.8926, 0.8842], ["P", 0.5607, 0.0884, 0.132], ["O", 0.3522, 0.5884, 0.9161], ["O", 0.5051, 0.7477, 0.3149], ["O", 0.4343, 0.0489, 0.7649], ["O", 0.9346, 0.3605, 0.0854], ["O", 0.1598, 0.9251, 0.3922], ["O", 0.2823, 0.4601, 0.7083], ["O", 0.6028, 0.5897, 0.9164], ["Ti", 0.9205, 0.6497, 0.3133], ["O", 0.673, 0.1986, 0.4294], ["O", 0.2038, 0.774, 0.2024], ["O", 0.7642, 0.0173, 0.5889], ["O", 0.5143, 0.1022, 0.257], ["O", 0.0303, 0.5701, 0.9673], ["O", 0.9802, 0.3468, 0.8476]]}, "run_times": ["r²SCAN and HSE06 on the channel's crystal in our DFT code (8 atoms): 28 s on 16 vCPUs (AMD EPYC).", "melt and quench of the insulator on the channel with PET-MAD, 10 runs (234 atoms): 534 to 1,505 s each on 16 vCPUs (AMD EPYC, Intel Xeon).", "r²SCAN relaxation of the stack in our DFT code, 10 runs (234 atoms): 220 to 837 s each on 16 vCPUs (AMD EPYC, Intel Xeon).", "melt, quench and vibrations of the glass with PET-MAD, on its energy's gradient, 6 runs (107 atoms): 3,587 to 3,817 s each on 4 vCPUs (AMD EPYC).", "r²SCAN relaxation of the glass in our DFT code, 6 runs (107 atoms): 147 to 732 s each on 16 vCPUs (AMD EPYC, Intel Xeon).", "levels of the glass in our DFT code, once with HSE06 and twice with dielectric-dependent PBE0, 6 runs (107 atoms): 307 to 681 s each on 16 vCPUs (AMD EPYC, Intel Xeon)."]}